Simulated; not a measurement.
{"step": "H2* + F* → HF* + H*", "face": "γ-TiAl(110)", "about": "Part of a network of reactions for the thermal atomic layer deposition of TiAl on itself. The slab was cut from the crystal at rev-vdW-DF2's lattice (a = 2.808, c = 4.064 Å), and is 8.4 Å thick, with its lowest 57% of atoms held and Al outermost. Its indices are those of the usual four-atom cell, whose a is √2 times that one. In rev-vdW-DF2 it had the lowest surface energy, by only 1 to 3%, of 8 endings of 5 low-index faces that aren't polar, each in its smallest cell, at chemical potentials midway between those of the film's equilibria with its two neighbouring solids. In rev-vdW-DF2's tests of this slab with Cl, CO and an adatom, a finer k-mesh than the energies' moved an energy of adsorption by up to 0.02 eV (1.3%), a wider cell (where the site was the same) by 0.02 eV (1.4%), and more held layers by 0.09 eV (6.0%), where the percentages are of those energies' mean size. The film is taken to be this form of the crystal, though it may grow in another, or be amorphous. The clean slab has no moment in rev-vdW-DF2, but r²SCAN+rVV10 has a magnetic state that is 5 meV an atom lower, which isn't used.", "method": "Plane-wave PAW DFT in our DFT code. rev-vdW-DF2 made the structures and vibrations, from starts that learned potentials proposed, and r²SCAN+rVV10, optB88-vdW and RPBE are single points on those structures. optB88-vdW is close kin to rev-vdW-DF2, so their agreement shows little, and RPBE has no dispersion, so it binds large fragments too weakly. A star marks what is adsorbed. Each fragment is alone in its cell on a clean face, where a film that grows is crowded and rough. Energies are electronic, with no zero-point energy unless they say so. The slab is Al48Ti36, with its lowest 48 atoms held, in a cell of 1.37 nm² by 25 Å, with a dipole correction. Its k-mesh is 2×2 shifted for structures and 3×3 for energies, which are extrapolated from a Gaussian smearing of 0.2 eV. Each energy had a search for lower electronic states. rev-vdW-DF2's also tested for a magnet, and the other methods have spin only where it found one. Wavenumbers are with the slab held still, so by the reduced mass the stretch of a bond to one of its atoms is too low, by up to about half where that atom is much the lighter. Reactants and products are each at their lowest found, and apart, from runs that aren't among those timed here. For a metal complex that any cycle doses, a whole silane, H2, O2, O3 and N2O, that is only among the forms in which it lands from the gas. Atoms count as bonded within 1.22 times the sum of their covalent radii plus 0.1 Å, and hollows of different stacking aren't told apart.", "search": "The learned potential PET-MAD began 18 scans and 40 guesses with the bonds half made, and refined the lowest, which it also tried at 24 other places. Another learned potential climbed from 32 copies of the lowest tops. DFT tried 2 of the lowest paths, and a lower one may exist. Moves between sites and conformers are taken to be faster than the step. One calculator jumped between all these structures, which is the likely cause of any warning on its trajectory's energy.", "known_errors": ["Against 15 barriers of small molecules on Ru, Rh, Ir and NiAl, derived from measurements (three are those of functionals that match molecular beams, one of them RPBE), the mean absolute error was 0.41 eV (46% of the mean size) in rev-vdW-DF2, 0.50 (55%) in r²SCAN+rVV10, 0.35 (39%) in optB88-vdW and 0.16 (18%) in RPBE. On average rev-vdW-DF2 put the 7 from the gas 0.56 eV (77%) too low, the 5 splittings on the surface 0.29 eV (31%) too low and the 3 recombinations 0.28 eV (22%) too high. In rev-vdW-DF2, 29 differences between them of over 0.2 eV (0.87 on average) were 58% off, and 86% had the right sign. So rev-vdW-DF2 missed our pass mark (0.2 eV and 25%, with differences under 50% off and 85% right in sign). RPBE met it. Trends between faces are barely tested. No measured case had a halogen, a precursor or a large ligand, or was on Mo or a silicide.", "A random 162 steps were searched again on PET-MAD alone, about three times as hard and from another seed. In rev-vdW-DF2 its top was over 0.1 eV lower (about 14% of a typical barrier) in 24, and that much higher in 11. Only 10 of the lower ones were converged saddles that lead to the products, and those were at most 0.5 eV lower.", "As a test of the program alone, VASP made r²SCAN+rVV10 single points on the same structures for 1099 steps of smaller fragments without spin. Its barriers differed from our DFT code's by a mean 0.004 eV (0.6% of their mean size), and by at most 0.03."], "outcome": "On the lowest proposed path DFT couldn't converge this step's saddle, so the barrier is only an estimate, which may be too high or too low. The top is no stationary point: DFT relaxed it with its reacting coordinates held where PET-MAD's path was highest, and with springs on any other bond within the adsorbate that was about to part. ", "reaction_energy_eV": {"rev-vdW-DF2": 0.68, "r²SCAN+rVV10": 0.63, "optB88-vdW": 0.81, "RPBE": 0.63, "range": "0.18 eV, 26% of their mean size (0.18 eV without RPBE)", "signs": "agree"}, "in_rev-vdW-DF2": {"apart": {"H2*": "no bond to the slab", "F*": "F to 2 Al", "HF*": "no bond to the slab", "H*": "H to 1 Al and 2 Ti"}, "at_the_top": {"bonds_to_the_slab_Å": {"H1–Al(s)": [1.76], "H1–Ti(s)": [1.9]}, "own_bonds_Å": {"H2–F3": 0.96}, "bader_charge_e": -0.89, "bader_charges_e": {"H1": -0.78, "H2": 0.67, "F3": -0.78}, "work_function_eV": {"clean": 4.29, "with_it": 4.32}, "d_band_centre_of_the_bonded_atoms_when_clean_eV": 1.13, "largest_move_of_a_slab_atom_Å": 0.14, "wavenumbers_cm-1": "404i 46 58 78 243 546 1036 1164 3428"}}, "run_times": ["a search for a fragment's poses with the learned potential PET-MAD (86 atoms): 153 s on 16 vCPUs (Intel Xeon).", "a search for a step's saddles with the learned potential PET-MAD (87 atoms): 1,617 s on 16 vCPUs (AMD EPYC).", "rev-vdW-DF2 search for a saddle and its ends in our DFT code, with the learned potential PET-MAD choosing the steps, 2 runs (87 atoms): 785 to 6,128 s each on 16 vCPUs (Intel Xeon).", "rev-vdW-DF2 relaxation of a slab in our DFT code (84 atoms): 24 s on 16 vCPUs (AMD EPYC).", "rev-vdW-DF2 single point on a slab in our DFT code, with a search for lower electronic states, 3 runs (84 to 87 atoms): 22 to 306 s each on 16 vCPUs (AMD EPYC).", "r²SCAN+rVV10 single point on a slab in our DFT code, with a search for lower electronic states, 2 runs (84 to 87 atoms): 85 to 501 s each on 16 vCPUs (AMD EPYC, Intel Xeon).", "optB88-vdW single point on a slab in our DFT code, with a search for lower electronic states, 2 runs (84 to 87 atoms): 35 to 52 s each on 16 vCPUs (AMD EPYC).", "RPBE single point on a slab in our DFT code, with a search for lower electronic states, 2 runs (84 to 87 atoms): 26 to 31 s each on 16 vCPUs (AMD EPYC).", "searches for saddles and their ends with a learned potential, and not DFT (87 atoms): 32 s on one shared H100.", "rev-vdW-DF2 force constants of an adsorbate by finite differences in our DFT code (87 atoms): 197 s on 16 vCPUs (AMD EPYC)."]}